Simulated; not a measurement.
{"defect": "interstitial O", "place": "6.8 Å into the amorphous HfO₂ from interface 2, monolayer WSe₂ over amorphous HfO₂", "stack": "amorphous HfO₂ on monolayer WSe₂", "series": ["interstitial O in a stack of amorphous HfO₂ on monolayer WSe₂, by its depth at interface 1, monolayer WSe₂ under amorphous HfO₂"], "model": "The clean cell has 210 atoms and is 13.2 × 11.4 Å in the plane. It repeats 6 Å of monolayer WSe₂ and 14 Å of amorphous HfO₂, with no vacuum. The periodic stack alternates unstrained monolayer WSe₂ with amorphous HfO₂, whose outermost O atoms are 12 Å apart, across van der Waals gaps. Two Se atoms have weak bonds, of 3.2 and 3.3 Å, to exposed Hf. The oxide's faces have 2.7 hydroxyl groups per nm². The oxide was melted and quenched alone, between flat walls, on the learned potential NEP89, and then annealed on the learned potential PET-MAD, while a restraint kept the film from polarising along the normal. This one was chosen from 8 that r²SCAN+rVV10 relaxed, by their energies, gaps, built-in fields and odd coordinations. r²SCAN+rVV10 aged it by keeping whichever of 126 local disturbances lowered it, and relaxed its atoms and its period. It is one model of many possible local structures.", "method": "Plane-wave PAW DFT in our DFT code, with waves that fade out about a cutoff of 510 eV and end at 561, the one k-point (¼, ¼, ¼) and 0.01 eV of Gaussian smearing. The meta-GGA r²SCAN and the screened hybrid HSE06 each relaxed all the atoms, at a fixed lattice. In this stack r²SCAN has rVV10 and HSE06 has D3(BJ), and the others have no dispersion. In the model that corrects for periodic images, the sheet has its bulk crystal's permittivities over one layer's spacing, and a further 0.6 Å of vacuum, with smoothed edges, parts it from the insulator on each side. That width was fitted to the far atoms' potentials in 58 charged states of such stacks with glasses, and in five with h-BN. The learned potential PET-MAD, which knows no charge, relaxed 76 starts near this site and proposed 32 forms. Rough neutral single points, and then the relaxed states' orbitals, suggested which charges could be stable with the Fermi level between about -1.6 and 3.2 eV on HSE06's scale below. No charge past ±4 was tried, nor past ±2 in a cell that differs from the clean one only by an O atom or an added H. r²SCAN relaxed the likeliest forms, and some that were built by rule, with the charge 0, −1 or −2. In each charge that it held, it also relaxed any new form among the lowest two that another learned potential found from those forms and 32 or more distortions. That search had two rounds, whose starts and forms are counted together, repeats included. The second had more and other distortions, and handed up to twice as many forms to r²SCAN. HSE06 relaxed the lowest of them and further starts, with the charge 0, −1 or −2. Each charge's lowest state was then solved again, in every functional, with a free spin and a search for lower electronic states. A charge counts only if it stays at the defect. Its periodic images are removed by this study's own solution of Komsa and Pasquarello's model, with a Gaussian charge and a fitted dipole between layers of calculated permittivity, lined up at the far atoms. As a check, HSE06 relaxed each state again in a cell of twice the area, without that search. A layer's band edges are calculated apart, in the same functional on a k-mesh, and lined up by the potential at its inner atoms. They are the bulk material's, and lack a thin layer's confinement, though a monolayer's are those of the lone sheet. A crystal's have r²SCAN's shift from spin–orbit coupling, which nothing else has, and a glass's lie in the tails of its bands. No energy has vibrations or temperature.", "known_errors": "Against 10 measured levels of dangling bonds at Si and SiC under SiO₂, HSE06 was 0.58 eV off on average (28% of the gap). That failed our check, as it did no better between like cases than predicting no change. On Si its +1/0 levels were on average 0.31 eV too low (28%), and its 0/−1 levels 0.13 eV too high (12%). On SiC those of a C adatom over a second-layer C, which may not be the measured centre, were 2.01 eV too high (62%). Against 46 measured levels of main-group defects in bulk crystals, placed in the middle of such stacks' channels, HSE06 gave a value for 43, and was 0.13 eV off on average (7% of the gap). That missed our marks, but beat predicting no change between like cases. Against 24 measured levels of transition metals placed likewise, HSE06 was 0.18 eV off on average (13% of the gap). That passed our check. Against 9 measured levels in insulators, which are less surely assigned, HSE06 gave a value for 7, and was 0.54 eV off on average (8% of the insulator's calculated gap), mostly too low. That missed our marks, but beat predicting no change between like cases. Against 36 measured valence offsets at insulators, HSE06 was 0.73 eV off on average (36% of their size), mostly too low. That missed our marks, but beat predicting no change between like cases. HSE06's isotropic hyperfine couplings were a median of 22% from 9 measured ones. That missed our marks, but beat predicting no change between like cases. A 4×4 k-mesh moved r²SCAN's formation energies of seven defects by up to 0.03 eV (about 1%) in a stack on Si that is 12 Å wide, and a Si vacancy's by 0.18 eV (about 5%) in one of 11 Å. The search for forms had one round unless the method says two, and it can miss a lower one, above all in a glass. After one round, a harder search put some charge over 0.1 eV lower in r²SCAN in 18 of 70 random defects, by 0.55 eV on average (19% of those formation energies) and up to 1.3. After two, a third round did so in 8 of 50 others, by 0.47 eV on average (23% of those formation energies) and up to 1.0. A state with fewer than two unpaired electrons had our DFT code's light search for lower electronic states, and its standard one lowered none of 180 such states. In 139 defects, VASP's r²SCAN levels on the same structures differed by 0.02 eV on average (0.8% of the first layer's HSE06 gap).", "notes": ["The defect may have further levels in its own layer's wider gap, since a charge whose orbital lies in the bands of monolayer WSe₂ can't be kept on it here.", "In charge −2 it lies 5.3 Å into the amorphous HfO₂ from interface 2, monolayer WSe₂ over amorphous HfO₂.", "At a level outside the gap of monolayer WSe₂, one of the two charges would in time give its carrier to those bands. It stays at the defect here, since this thin cell's gap is wider or its own atoms hold it.", "In the cell of twice the area, the stack rearranged far from the defect in charge 0, so that gives no check."], "conventions": "Edges, levels and orbitals count from each functional's own valence edge of monolayer WSe₂, where that layer comes nearest to the defect. A formation energy has the Fermi level there, and exchanges atoms with O₂ molecules. Atoms keep their numbers in the clean stack. The near atoms' places count from the defect's centre, with z across the layers. Each is at its periodic image nearest that, so a bond may cross the cell's edge. An IAO charge is an atom's charge in our DFT code's intrinsic atomic orbitals. A distortion leaves out any shift of the whole sheet against the film.", "band_edges_eV": {"HSE06": {"monolayer WSe₂": {"valence": 0.0, "conduction": 1.75}, "amorphous HfO₂": {"valence": -2.31, "conduction": 3.24}}, "HISS": {"monolayer WSe₂": {"valence": 0.0, "conduction": 1.82}, "amorphous HfO₂": {"valence": -2.84, "conduction": 3.51}}, "TASK": {"monolayer WSe₂": {"valence": 0.0, "conduction": 1.49}, "amorphous HfO₂": {"valence": -1.84, "conduction": 3.48}}, "r²SCAN": {"monolayer WSe₂": {"valence": 0.0, "conduction": 1.41}, "amorphous HfO₂": {"valence": -1.78, "conduction": 2.63}}}, "lowest held charges as the Fermi level rises through the gap of monolayer WSe₂": {"HSE06": ["−2"], "HISS": ["−2"], "TASK": ["−2"], "r²SCAN": ["−2"]}, "charge_transition_levels": [{"charges": "0/−2", "eV": {"HSE06": -0.25, "HISS": -0.23, "TASK": -0.64, "r²SCAN": -0.58}, "against monolayer WSe₂": {"under the valence edge": ["HSE06", "HISS", "TASK", "r²SCAN"]}, "in_HSE06": {"both_charges_can_be_the_lowest": true, "note": "The two charges differ in their bonds, so the distortion and any relaxation energy include that rebonding, which may have a barrier.", "from the edges of monolayer WSe₂, eV": {"over_valence": -0.25, "under_conduction": 2.0}, "from the edges of amorphous HfO₂, eV": {"over_valence": 2.06, "under_conduction": 3.49}}}], "charge_states": [{"charge": "0", "formation_energy_eV": {"HSE06": 0.71, "HISS": 0.93, "r²SCAN": 0.6}, "in_HSE06": {"net_spin_moment_mu_B": 0, "atoms": [{"atom": "O211", "bonds_angstrom": {"O120": 1.447, "Hf97": 2.163, "Hf91": 2.192}, "bond_angles_degrees": [72.0, 80.9, 100.4], "iao_charge": -0.41}, {"atom": "Hf54", "bonds_angstrom": {"O114": 1.996, "O177": 2.056, "O191": 2.088, "O127": 2.106, "O164": 2.122, "O102": 2.228}, "iao_charge": 1.51, "iao_charge_in_the_clean_stack": 1.52}, {"atom": "O148", "bonds_angstrom": {"Hf75": 2.022, "Hf66": 2.07, "Hf92": 2.135}, "bond_angles_degrees": [100.6, 113.0, 145.8], "iao_charge": -0.76, "iao_charge_in_the_clean_stack": -0.78}, {"atom": "Hf65", "bonds_angstrom": {"O190": 1.917, "O144": 2.028, "O125": 2.068, "O187": 2.091, "O177": 2.175, "O183": 2.42}, "iao_charge": 1.55, "iao_charge_in_the_clean_stack": 1.55}, {"atom": "O178", "bonds_angstrom": {"Hf95": 2.146, "Hf62": 2.15, "Hf67": 2.166}, "bond_angles_degrees": [92.2, 99.7, 166.4], "iao_charge": -0.82, "iao_charge_in_the_clean_stack": -0.86}], "new_bonds_angstrom": {"Hf91–O211": 2.19, "Hf97–O211": 2.16, "O120–O211": 1.45}, "broken_bonds_angstrom": {"Hf54–O148": 3.07, "Hf65–O178": 3.0}, "largest_move_of_a_host_atom_angstrom": {"within 5 Å": 0.45, "beyond": 0.36}, "included_correction_for_periodic_images_eV": 0.0, "near_atoms_angstrom": {"O211": [0.0, 0.0, 0.0], "O120": [0.48, 0.96, -0.97], "Hf97": [1.51, 0.97, 1.2], "Hf91": [1.27, -1.07, -1.43], "O112": [0.97, -0.76, 2.25], "O116": [2.56, -0.3, -0.05], "O142": [-2.34, 0.93, -0.82], "O138": [1.1, -2.56, -0.07], "O189": [-0.53, -1.32, -2.45], "O199": [-1.53, -2.51, 0.47], "O111": [0.33, 2.57, 1.49], "Hf53": [-1.02, 2.37, -1.68], "Hf62": [0.07, -2.6, 1.86], "Hf72": [-2.39, -0.69, -2.1], "O148": [-2.96, 0.08, 1.74], "Hf75": [-2.97, 1.91, 0.88], "O183": [-1.57, -1.75, 2.88], "Hf66": [-3.22, -1.95, 1.45], "Hf92": [-2.14, 0.09, 3.71], "O178": [-0.38, -4.06, 3.37], "O177": [-3.96, -1.25, 3.62], "O144": [-3.32, -3.61, 2.67], "O187": [-2.03, -1.25, 5.45], "O164": [-3.59, 1.16, 4.6], "Hf65": [-2.9, -2.92, 4.53], "O127": [-5.89, -0.43, 1.81], "Hf95": [1.41, -3.95, 4.54], "Hf54": [-5.31, 0.3, 3.7], "O102": [5.71, 0.66, 3.39], "O191": [-5.43, 2.38, 3.58], "Hf67": [-1.12, 5.68, 4.51], "O190": [-2.19, -4.4, 5.51], "O125": [-4.72, -3.49, 5.33], "O114": [-6.24, -0.45, 5.3]}}, "higher_forms_without_the_electronic_search": {"r²SCAN": [{"eV_higher": 0.04, "net_spin_moment_mu_B": 0, "new_bonds_angstrom": {"Hf53–O211": 2.25, "Hf72–O211": 2.42, "Hf91–O211": 2.15, "O120–O211": 1.47}, "broken_bonds_angstrom": {"Hf54–O148": 3.21, "Hf65–O178": 3.01, "Hf91–O120": 3.21}}, {"eV_higher": 0.27, "net_spin_moment_mu_B": 0, "new_bonds_angstrom": {"Hf66–O211": 2.24, "Hf72–O211": 2.17, "O142–O211": 1.49}, "broken_bonds_angstrom": {"Hf62–O170": 3.11, "Hf66–O177": 2.98}}, {"eV_higher": 0.31, "net_spin_moment_mu_B": 0, "new_bonds_angstrom": {"Hf53–O211": 2.22, "Hf72–O211": 2.19, "O142–O211": 1.5}}, {"eV_higher": 0.39, "net_spin_moment_mu_B": 0, "new_bonds_angstrom": {"Hf66–O211": 2.41, "Hf75–O211": 2.15, "O142–O211": 1.48}, "broken_bonds_angstrom": {"Hf66–O103": 2.86}}]}}, {"charge": "−2", "formation_energy_eV": {"HSE06": 0.21, "HISS": 0.48, "r²SCAN": -0.56}, "in_HSE06": {"net_spin_moment_mu_B": 0, "atoms": [{"atom": "O211", "bonds_angstrom": {"Hf97": 2.04, "Hf75": 2.146, "Hf92": 2.29}, "bond_angles_degrees": [90.5, 124.1, 130.8], "iao_charge": -0.81}, {"atom": "Hf65", "bonds_angstrom": {"O190": 1.93, "O144": 2.068, "O177": 2.072, "O187": 2.092, "O125": 2.121, "O183": 2.355}, "iao_charge": 1.52, "iao_charge_in_the_clean_stack": 1.55}, {"atom": "O178", "bonds_angstrom": {"Hf62": 2.118, "Hf95": 2.171, "Hf67": 2.205}, "bond_angles_degrees": [91.3, 99.8, 165.5], "iao_charge": -0.82, "iao_charge_in_the_clean_stack": -0.86}, {"atom": "Hf66", "bonds_angstrom": {"O199": 2.0, "O144": 2.031, "O183": 2.121, "O148": 2.155, "O192": 2.171, "O103": 2.227}, "iao_charge": 1.57, "iao_charge_in_the_clean_stack": 1.59}, {"atom": "O177", "bonds_angstrom": {"Hf54": 2.042, "Hf65": 2.072, "Hf78": 2.242}, "bond_angles_degrees": [99.1, 106.5, 153.7], "iao_charge": -0.8, "iao_charge_in_the_clean_stack": -0.81}, {"atom": "Hf80", "bonds_angstrom": {"O156": 1.977, "O167": 1.991, "O175": 2.048, "O143": 2.11, "O134": 2.21, "O163": 2.274}, "iao_charge": 1.54, "iao_charge_in_the_clean_stack": 1.56}, {"atom": "O194", "bonds_angstrom": {"Hf52": 2.075, "Hf86": 2.092, "Hf63": 2.211, "Hf64": 2.453}, "bond_angles_degrees": [87.4, 90.7, 106.8, 107.0, 108.6, 141.3], "iao_charge": -0.78, "iao_charge_in_the_clean_stack": -0.79}, {"atom": "Hf89", "bonds_angstrom": {"O186": 1.993, "O106": 2.066, "O139": 2.114, "O168": 2.134, "O174": 2.139, "O123": 2.231}, "iao_charge": 1.55, "iao_charge_in_the_clean_stack": 1.56}], "new_bonds_angstrom": {"Hf64–O194": 2.45, "Hf75–O211": 2.15, "Hf78–O177": 2.24, "Hf92–O211": 2.29, "Hf97–O211": 2.04}, "broken_bonds_angstrom": {"Hf65–O178": 2.97, "Hf66–O177": 3.15, "Hf80–O194": 3.28, "Hf89–O175": 2.86, "Hf92–O177": 3.1}, "largest_move_of_a_host_atom_angstrom": {"within 5 Å": 0.69, "beyond": 0.54}, "included_correction_for_periodic_images_eV": 0.12, "near_atoms_angstrom": {"O120": [0.29, 0.75, -0.86], "Hf97": [0.94, 0.89, 1.18], "O211": [-1.04, 0.52, 1.53], "Hf91": [1.35, -0.95, -1.51], "O116": [2.38, -0.19, 0.08], "O142": [-2.4, 0.72, -0.81], "O112": [0.94, -0.88, 2.3], "O138": [1.02, -2.46, -0.19], "Hf53": [-1.02, 2.17, -1.62], "O189": [-0.51, -1.4, -2.48], "O199": [-1.56, -2.51, 0.37], "Hf62": [0.02, -2.62, 1.81], "O111": [0.44, 2.81, 1.56], "Hf72": [-2.38, -0.8, -2.17], "Hf75": [-2.79, 1.63, 0.97], "O183": [-1.75, -1.77, 2.81], "O167": [0.39, 3.77, -0.99], "O163": [2.78, 1.67, -2.2], "O134": [0.43, 2.45, -3.14], "Hf66": [-3.24, -2.01, 1.33], "Hf92": [-1.92, 0.15, 3.61], "O148": [-3.52, -0.02, 2.11], "O192": [-4.22, -1.26, -0.46], "O139": [-0.4, -4.03, -2.21], "Hf80": [1.94, 3.78, -2.23], "O178": [-0.44, -3.98, 3.36], "O103": [-3.78, -3.82, 0.15], "O156": [3.45, 4.29, -1.06], "O144": [-3.46, -3.55, 2.63], "O187": [-1.9, -1.25, 5.33], "O174": [-1.68, -3.3, -4.48], "O143": [2.81, 3.4, -4.12], "Hf65": [-2.93, -2.88, 4.52], "Hf95": [1.42, -3.89, 4.49], "O123": [-2.07, 5.59, -2.04], "O177": [-4.46, -1.52, 4.19], "Hf54": [-5.21, 0.3, 3.64], "O106": [0.67, -4.3, -4.77], "O175": [1.63, -5.68, -2.72], "Hf89": [-0.95, -5.22, -3.87], "Hf86": [2.67, -4.35, -4.23], "O186": [-0.56, 4.53, -4.86], "O190": [-2.13, -4.3, 5.55], "Hf67": [-1.14, -5.69, 4.56], "Hf52": [4.95, 5.6, -1.4], "O194": [4.16, -5.46, -3.28], "O168": [-2.99, -5.52, -4.4], "Hf63": [4.66, 4.23, -4.54], "O125": [-4.66, -3.65, 5.49], "Hf78": [-6.3, -2.38, 5.15], "Hf64": [6.3, -4.4, -3.84]}}, "change of HSE06's formation energy in a cell of twice the area, eV": -0.04, "higher_forms_without_the_electronic_search": {"r²SCAN": [{"eV_higher": 0.12, "net_spin_moment_mu_B": 0, "new_bonds_angstrom": {"Hf64–O194": 2.56, "Hf66–O211": 2.01, "Hf69–O199": 2.63, "Hf72–O211": 2.09, "Hf79–O211": 2.31}, "broken_bonds_angstrom": {"Hf49–O130": 3.18, "Hf59–O137": 2.89, "Hf62–O170": 3.19, "Hf66–O177": 3.28, "Hf80–O194": 3.23}}, {"eV_higher": 0.22, "net_spin_moment_mu_B": 0, "new_bonds_angstrom": {"Hf62–O211": 2.09, "Hf91–O163": 2.6, "Hf92–O211": 2.55, "Hf97–O211": 2.06}, "broken_bonds_angstrom": {"Hf62–O170": 3.26, "Hf62–O178": 3.35}}, {"eV_higher": 0.29, "net_spin_moment_mu_B": 0, "new_bonds_angstrom": {"Hf62–O211": 2.01, "Hf64–O194": 2.53, "Hf91–O211": 2.14, "Hf97–O211": 2.13}, "broken_bonds_angstrom": {"Hf62–O170": 3.13, "Hf62–O178": 3.19, "Hf80–O194": 3.22, "Hf91–O113": 3.16, "Hf91–O140": 2.84}}, {"eV_higher": 0.46, "net_spin_moment_mu_B": 0, "new_bonds_angstrom": {"Hf64–O194": 2.62, "Hf66–O211": 2.26, "Hf75–O211": 1.99, "Hf78–O177": 2.16, "Hf92–O211": 2.4}, "broken_bonds_angstrom": {"Hf49–O130": 3.08, "Hf62–O170": 3.18, "Hf65–O178": 3.24, "Hf66–O177": 3.46, "Hf75–O169": 3.0, "Hf80–O194": 3.16, "Hf92–O177": 3.06}}, {"eV_higher": 0.53, "net_spin_moment_mu_B": 0, "new_bonds_angstrom": {"Hf62–O211": 2.15, "Hf72–O211": 2.13, "Hf91–O211": 2.05}, "broken_bonds_angstrom": {"Hf62–O178": 3.25, "Hf65–O183": 3.09, "Hf66–O103": 2.92, "Hf91–O113": 3.2}}]}}], "to_add_to_HSE06's_formation_energies_eV": {"with O from amorphous HfO₂ that is in equilibrium with the element Hf": 5.25}, "charges_tried_and_not_held": {"HSE06": {"−1": "a hole lay in the stack's own filled states, wholly or in part"}, "r²SCAN": {"−1": "a hole lay in the stack's own filled states, wholly or in part"}}, "agreement_of_the_functionals": {"formation_energies_of_one_sign": "1 of 2"}, "run_times": ["r²SCAN relaxation in our DFT code, 16 runs (210 to 211 atoms): 117 to 1,373 s each on 16 vCPUs (AMD EPYC, Intel Xeon, Intel Xeon 6975P-C, Intel Xeon Platinum 8488C).", "search of the defect's forms with the learned potential PET-MAD, 2 runs (211 atoms): 254 to 283 s each on 16 vCPUs (AMD EPYC, Intel Xeon).", "r²SCAN single point with a search for lower states in our DFT code, 3 runs (210 to 211 atoms): 329 to 675 s each on 32 vCPUs (AMD EPYC, Intel Xeon).", "r²SCAN rough single points on the proposed forms in our DFT code, 8 runs (211 atoms): 250 to 929 s each on 16 vCPUs (AMD EPYC, Intel Xeon).", "relaxations with a learned potential, and not DFT, 4 runs (211 atoms): 8 to 18 s each on one shared H100.", "HSE06 relaxation in our DFT code, 2 runs (210 to 420 atoms): 37 to 58 s each on one H200.", "HSE06 single point with a search for lower states in our DFT code (210 atoms): 66 s on one H200.", "HSE06 relaxation in our DFT code, 5 runs (211 atoms): 524 to 2,318 s each on 32 vCPUs (AMD EPYC, Intel Xeon).", "HSE06 single point with a search for lower states in our DFT code, 2 runs (211 atoms): 1,814 to 2,003 s each on 32 vCPUs (AMD EPYC).", "HISS single point with a search for lower states in our DFT code, 2 runs (211 atoms): 4,765 to 6,673 s each on 32 vCPUs (Intel Xeon).", "HISS single point with a search for lower states in our DFT code (210 atoms): 122 s on one H200.", "TASK single point with a search for lower states in our DFT code, 3 runs (210 to 211 atoms): 364 to 781 s each on 32 vCPUs (AMD EPYC).", "HSE06 relaxation in our DFT code, 2 runs (421 atoms): 84 to 92 s each on one H100."]}